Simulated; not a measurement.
{"material": "amorphous SiO₂/largely crystalline HfO₂ with an oxide layer of 75% Sn and 25% Li", "family": "dipole layers between amorphous silica and largely crystalline hafnia", "design": {"dopant": "Sn", "codopant": "Li", "share": 25}, "added_cations_1e14_per_cm2": {"Li": 1.81, "Sn": 5.44}, "method": "Learned potentials made this structure. NEP89 quenched the two films, and PET-MAD relaxed them, and then, with every mass set to 25 u, melted the middle of the stack at 5000 K, held it at 3200 K for 4.5 ps, cooled it to 1400 K in 9 ps and then to 100 K, and relaxed it. r²SCAN at 500 eV (PAW, Γ point, dipole correction) then relaxed it for up to 12 steps, towards 0.12 eV/Å. Atoms tagged 0 stayed where the potentials put them, and those tagged 2 moved as one body. The undoped stacks' and crystalline oxides' values were calculated beforehand in the DFT code, with the same PAW files. A threshold shift is the vacuum step of a blank, which is the same stack with a layer of HfO₂, less this stack's.", "check_against_measurements": "This method missed its check: for six elements, differences between mean shifts were 0.32 V off, where 0.25 was allowed and predicting no change gives 0.44. That supports a large change's direction, and not its size. The other quantities are unchecked. No measured shift was compared for Li. No measured shift was compared for Sn.", "limits": "There is no silicon channel, gate metal or fixed charge, and the layer was put at the interface by hand. The potentials have no explicit long-range electrostatics. PET-MAD's energies favour large dipoles more than r²SCAN's do, so it probably exaggerates differences between layers. The slab's free faces can set its gap. The melt's height is fixed by an assumed volume for each oxide, which the added thickness mostly repeats.", "note": "This is one small glass. Its step scatters from glass to glass by 0.6 to 1.2 V, depending on the layer, so only the mean of many is a prediction. A state's shares are as the DFT code divides it among the atoms, and another division would give other shares.", "zero_of_the_shifts": "The blank only adds HfO₂ to HfO₂, which should shift nothing, yet its vacuum step lies 0.26 ± 0.05 V from that of the stack with no layer, for an unknown cause. So the zero of these shifts is unsure by about that much, and those from the blank were mostly more negative than the measured ones.", "threshold_shift_of_all_cells_V": {"mean": -0.307, "standard_error": 0.076, "cells": 122, "mean_from_the_stack_with_no_layer": -0.059}, "r2SCAN": {"vacuum_step_hafnia_less_silica_eV": -1.791, "slab_gap_eV": 3.36, "highest_filled_state_shares": {"O": 0.95, "Si": 0.01, "Hf": 0.03, "Sn": 0.01, "Li": 0.0}, "lowest_empty_state_shares": {"O": 0.57, "Si": 0.02, "Hf": 0.09, "Sn": 0.32, "Li": 0.01}, "threshold_shift_V": 0.775, "largest_force_left_eV_per_angstrom": 0.109, "dopants": {"Li": {"effective_coordination_number": 3.63, "oxygen_bond_angstrom": 2.03, "share_of_its_oxygens_on_Si": 0.29, "share_of_its_oxygens_on_Hf": 0.71}, "Sn": {"effective_coordination_number": 4.41, "oxygen_bond_angstrom": 1.983, "share_of_its_oxygens_on_Si": 0.59, "share_of_its_oxygens_on_Hf": 0.44}}, "Si_O_Si_bridges": 39, "oxygens_on_one_Si": 18, "O_O_bonds": 0}, "structure_from_the_learned_potentials": {"cell_angstrom": [10.5, 10.5, 29.0], "elements": "O Si O O O Si Si Si Si O O Si O O O O Si O O O O O O Si O Si O O O O O Si O O O O Si O O Si O O Si O Si Si O O O Si Si Si Si O Si Si O Si O O O Si Si O O O O O O O O O O Hf O O O Hf Hf Hf O O O Hf O O O O Hf Hf Hf Hf O Hf Hf O O O O O Hf Hf O O O Hf Hf Hf O O O O O O O Hf O O O O O O O Hf O O Hf Hf Hf O O Hf O O O O Hf O O O O O O Hf O Sn O Sn Sn O O O O O Sn O Sn O O Li O Sn O Li O", "tags": "100111011111110000011000110101110111101010111000010100011101000001110001222211122121211111112122112221212221222211121112211212122111221122112212111111111111111111111", "positions_angstrom": [[7.426, 8.277, 10.788], [4.524, 10.298, 5.866], [1.972, 4.996, 6.412], [3.045, 0.028, 9.64], [2.937, 5.958, 10.553], [8.005, 3.123, 11.95], [3.104, 3.962, 6.982], [8.257, 6.942, 11.101], [5.917, 8.693, 11.233], [1.123, 8.762, 10.016], [6.045, 9.742, 12.466], [0.82, 0.183, 13.043], [2.055, 10.168, 12.08], [7.492, 3.166, 10.426], [4.598, 0.019, 7.504], [3.506, 0.895, 5.203], [0.924, 6.164, 6.877], [7.426, 4.479, 6.259], [9.435, 8.549, 8.576], [9.083, 4.197, 12.441], [0.085, 7.244, 14.212], [1.912, 10.171, 6.808], [0.801, 6.593, 8.446], [9.848, 1.529, 6.21], [0.631, 10.126, 14.522], [8.905, 7.335, 14.215], [3.828, 8.836, 5.642], [8.728, 1.687, 11.978], [4.62, 3.964, 6.315], [4.844, 4.078, 10.734], [1.354, 5.011, 12.878], [0.079, 7.707, 9.377], [3.237, 8.404, 8.161], [5.099, 7.432, 11.787], [6.608, 3.404, 12.783], [4.238, 2.394, 12.814], [1.706, 10.22, 10.477], [7.57, 10.186, 7.459], [6.205, 0.893, 14.796], [2.565, 8.672, 6.686], [9.981, 10.1, 12.255], [9.697, 3.078, 6.617], [0.026, 2.948, 16.587], [4.345, 4.938, 13.128], [5.096, 3.721, 12.298], [2.15, 1.126, 6.086], [9.974, 0.565, 7.523], [9.91, 5.659, 6.493], [6.497, 2.114, 6.846], [3.333, 4.447, 10.083], [7.138, 0.727, 6.276], [9.541, 0.627, 11.062], [8.919, 4.444, 6.965], [8.658, 4.427, 8.584], [4.135, 9.626, 8.789], [7.329, 4.449, 9.488], [5.286, 9.255, 9.835], [1.668, 7.353, 14.828], [6.092, 4.233, 8.461], [0.517, 0.858, 10.325], [2.488, 2.455, 6.982], [8.942, 10.105, 8.342], [6.124, 3.7, 6.918], [1.508, 7.546, 6.203], [8.492, 1.073, 5.431], [7.365, 5.745, 10.459], [8.61, 0.189, 9.823], [9.764, 6.926, 10.533], [3.309, 4.565, 8.447], [6.03, 0.002, 5.33], [0.724, 1.404, 5.353], [2.393, 3.364, 10.837], [3.628, 2.698, 21.979], [5.378, 3.815, 22.26], [0.131, 5.225, 21.779], [5.371, 5.186, 23.729], [8.717, 6.488, 19.876], [7.276, 10.377, 19.634], [6.909, 5.563, 19.626], [7.131, 1.232, 23.37], [7.128, 10.475, 21.788], [7.056, 4.14, 18.132], [1.877, 10.436, 23.742], [5.304, 2.96, 18.287], [7.125, 7.949, 21.971], [5.442, 9.644, 20.157], [1.874, 9.173, 20.166], [7.476, 9.339, 17.968], [4.472, 1.823, 14.895], [3.56, 10.208, 19.594], [0.059, 5.494, 19.59], [2.058, 2.655, 18.675], [3.616, 5.226, 21.779], [8.495, 2.72, 18.64], [8.882, 3.814, 22.263], [8.875, 5.188, 23.73], [1.261, 1.887, 16.873], [5.227, 6.668, 19.545], [8.883, 10.436, 23.74], [5.378, 10.436, 23.743], [5.376, 9.066, 22.27], [3.475, 5.595, 19.586], [3.625, 10.474, 21.786], [3.456, 4.058, 18.053], [0.13, 2.699, 21.981], [3.622, 6.477, 23.364], [1.878, 3.816, 22.267], [0.205, 10.286, 19.668], [0.13, 10.476, 21.782], [0.124, 7.95, 21.974], [5.382, 2.379, 23.79], [1.87, 7.629, 23.794], [8.953, 3.998, 20.109], [7.099, 6.738, 17.798], [6.726, 1.62, 18.779], [3.629, 1.229, 23.37], [2.054, 5.886, 15.348], [10.371, 6.843, 17.968], [8.678, 5.905, 15.005], [1.881, 2.378, 23.797], [5.376, 7.626, 23.792], [5.284, 5.891, 16.028], [5.074, 3.103, 16.315], [7.123, 6.479, 23.359], [0.224, 3.819, 18.041], [7.121, 5.225, 21.775], [3.632, 4.912, 16.091], [8.876, 9.067, 22.266], [0.13, 1.227, 23.37], [9.087, 1.109, 19.624], [3.432, 6.441, 17.655], [5.131, 7.569, 17.343], [7.132, 2.7, 21.976], [8.872, 7.628, 23.791], [5.408, 8.544, 15.668], [1.852, 4.014, 20.125], [1.874, 9.067, 22.267], [3.624, 7.949, 21.98], [1.759, 6.509, 19.761], [3.315, 0.469, 15.594], [1.875, 5.187, 23.741], [8.879, 2.379, 23.797], [8.971, 9.122, 20.084], [0.124, 6.48, 23.364], [1.665, 1.15, 19.798], [6.451, 9.53, 14.391], [2.984, 3.341, 14.82], [1.587, 10.302, 16.205], [3.454, 6.541, 12.319], [1.847, 8.326, 16.083], [3.88, 1.555, 18.692], [9.084, 2.296, 16.803], [2.615, 7.752, 13.564], [8.223, 8.659, 14.76], [2.261, 3.227, 12.863], [3.845, 9.062, 18.073], [8.725, 7.837, 18.298], [8.447, 6.928, 12.716], [0.402, 9.906, 17.746], [7.131, 5.47, 16.258], [0.186, 3.696, 15.224], [10.152, 4.971, 13.878], [0.953, 1.801, 13.116], [1.833, 7.614, 17.935], [5.291, 4.077, 20.051]]}, "structure_after_r2SCAN": {"cell_angstrom": [10.5, 10.5, 29.0], "elements": "O Si O O O Si Si Si Si O O Si O O O O Si O O O O O O Si O Si O O O O O Si O O O O Si O O Si O O Si O Si Si O O O Si Si Si Si O Si Si O Si O O O Si Si O O O O O O O O O O Hf O O O Hf Hf Hf O O O Hf O O O O Hf Hf Hf Hf O Hf Hf O O O O O Hf Hf O O O Hf Hf Hf O O O O O O O Hf O O O O O O O Hf O O Hf Hf Hf O O Hf O O O O Hf O O O O O O Hf O Sn O Sn Sn O O O O O Sn O Sn O O Li O Sn O Li O", "tags": "100111011111110000011000110101110111101010111000010100011101000001110001222211122121211111112122112221212221222211121112211212122111221122112212111111111111111111111", "positions_angstrom": [[7.409, 8.233, 10.702], [4.524, 10.298, 5.866], [1.972, 4.996, 6.412], [3.026, 0.002, 9.648], [2.884, 5.838, 10.592], [7.928, 2.994, 11.937], [3.104, 3.962, 6.982], [8.211, 6.892, 11.073], [5.928, 8.642, 11.217], [1.123, 8.694, 10.018], [6.074, 9.614, 12.511], [0.748, -0.031, 13.032], [2.022, 10.02, 12.088], [7.478, 3.097, 10.396], [4.598, 0.019, 7.504], [3.506, 0.895, 5.203], [0.924, 6.164, 6.877], [7.426, 4.479, 6.259], [9.435, 8.549, 8.576], [8.896, 4.132, 12.487], [0.002, 7.01, 14.116], [1.912, 10.171, 6.808], [0.801, 6.593, 8.446], [9.848, 1.529, 6.21], [0.57, 9.858, 14.487], [8.829, 7.152, 14.18], [3.828, 8.836, 5.642], [8.709, 1.595, 11.984], [4.62, 3.964, 6.315], [4.772, 3.939, 10.704], [1.178, 4.723, 12.807], [0.051, 7.676, 9.381], [3.237, 8.404, 8.161], [5.144, 7.341, 11.753], [6.497, 3.137, 12.738], [4.123, 2.181, 12.698], [1.697, 10.143, 10.479], [7.57, 10.186, 7.459], [6.116, 0.663, 14.864], [2.565, 8.672, 6.686], [9.911, 9.944, 12.21], [9.697, 3.078, 6.617], [-0.153, 2.502, 16.52], [4.324, 4.74, 13.116], [5.006, 3.51, 12.246], [2.15, 1.126, 6.086], [9.974, 0.565, 7.523], [9.91, 5.659, 6.493], [6.497, 2.114, 6.846], [3.273, 4.346, 10.061], [7.138, 0.727, 6.276], [9.521, 0.542, 11.065], [8.919, 4.444, 6.965], [8.658, 4.427, 8.584], [4.135, 9.626, 8.789], [7.331, 4.401, 9.483], [5.258, 9.253, 9.864], [1.567, 7.036, 14.742], [6.092, 4.233, 8.461], [0.506, 0.779, 10.356], [2.488, 2.455, 6.982], [8.942, 10.105, 8.342], [6.124, 3.7, 6.918], [1.508, 7.546, 6.203], [8.492, 1.073, 5.431], [7.322, 5.682, 10.463], [8.584, 0.175, 9.815], [9.723, 6.879, 10.52], [3.309, 4.565, 8.447], [6.03, 0.002, 5.33], [0.724, 1.404, 5.353], [2.317, 3.229, 10.741], [3.442, 2.212, 21.888], [5.192, 3.328, 22.169], [-0.055, 4.739, 21.688], [5.185, 4.699, 23.638], [8.528, 6.014, 19.809], [7.072, 9.932, 19.544], [6.727, 5.081, 19.544], [6.944, 0.746, 23.279], [6.942, 9.989, 21.697], [6.89, 3.676, 18.038], [1.691, 9.949, 23.651], [5.129, 2.523, 18.184], [6.939, 7.463, 21.88], [5.244, 9.188, 20.061], [1.695, 8.722, 20.07], [7.252, 8.86, 17.901], [4.35, 1.552, 14.762], [3.364, 9.788, 19.502], [-0.127, 5.023, 19.519], [1.889, 2.222, 18.593], [3.43, 4.739, 21.688], [8.321, 2.251, 18.54], [8.695, 3.327, 22.172], [8.688, 4.702, 23.639], [1.151, 1.52, 16.76], [5.061, 6.214, 19.49], [8.697, 9.95, 23.649], [5.192, 9.95, 23.652], [5.189, 8.58, 22.179], [3.295, 5.164, 19.506], [3.439, 9.988, 21.695], [3.275, 3.65, 17.977], [-0.056, 2.212, 21.89], [3.435, 5.99, 23.273], [1.692, 3.33, 22.176], [0.03, 9.844, 19.575], [-0.056, 9.99, 21.691], [-0.062, 7.464, 21.883], [5.196, 1.892, 23.699], [1.684, 7.143, 23.703], [8.752, 3.521, 20.03], [6.908, 6.279, 17.721], [6.533, 1.161, 18.677], [3.443, 0.743, 23.279], [1.847, 5.541, 15.267], [10.184, 6.41, 17.906], [8.582, 5.721, 14.961], [1.695, 1.892, 23.706], [5.19, 7.14, 23.701], [5.079, 5.592, 15.909], [4.89, 2.801, 16.224], [6.937, 5.993, 23.268], [-0.001, 3.347, 17.994], [6.935, 4.738, 21.684], [3.452, 4.57, 16.029], [8.69, 8.58, 22.175], [-0.056, 0.741, 23.279], [8.883, 0.64, 19.542], [3.265, 6.068, 17.6], [4.981, 7.207, 17.25], [6.946, 2.213, 21.885], [8.685, 7.142, 23.7], [5.344, 8.226, 15.603], [1.664, 3.564, 20.044], [1.688, 8.58, 22.176], [3.437, 7.463, 21.889], [1.564, 6.05, 19.688], [3.249, 0.17, 15.484], [1.689, 4.7, 23.65], [8.693, 1.893, 23.706], [8.788, 8.653, 19.98], [-0.062, 5.994, 23.273], [1.477, 0.724, 19.722], [6.426, 9.316, 14.44], [2.841, 3.056, 14.703], [1.567, 9.935, 16.152], [3.564, 6.395, 12.298], [1.762, 7.968, 16.021], [3.698, 1.136, 18.616], [8.953, 1.754, 16.734], [2.566, 7.467, 13.541], [8.192, 8.462, 14.825], [2.131, 2.998, 12.741], [3.662, 8.721, 17.934], [8.52, 7.368, 18.244], [8.297, 6.884, 12.689], [0.343, 9.552, 17.667], [6.947, 5.155, 16.067], [-0.077, 3.369, 15.229], [10.075, 4.736, 13.915], [0.838, 1.587, 13.11], [1.614, 7.179, 17.853], [5.112, 3.607, 19.958]]}, "run_times": ["melt and quench of 2 cells with the learned potential PET-MAD, 64 runs (165 atoms): 2,043 to 7,352 s each on 4 vCPUs (AMD EPYC, Intel Xeon).", "r²SCAN relaxation, 126 runs (165 atoms): 115 to 735 s each on 16 vCPUs (AMD EPYC, Intel Xeon).", "HSE06 single point, 3 runs (165 atoms): 440 to 572 s each on 16 vCPUs (AMD EPYC)."]}